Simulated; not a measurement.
{"formula": "KHgTlTe", "space_group": "F-43m", "property": "orbital make-up of the electronic states", "method": {"name": "r²SCAN+rVV10, with Löwdin's projections of the states", "program": "our DFT code", "known_error": "In our tests on 61 crystals, our DFT code and VASP agreed within 0.05 eV on a centre and 1 point on a share nine times in ten, but another choice of orbitals often changes a share by 10 to 60% of itself, and typically moves a centre by 0.1 eV, or by 0.3 for an early metal's d and 0.7 for a metal's p."}, "notes": ["Our DFT code projects the states on free atoms' orbitals, made orthogonal by Löwdin's method, and our own script averages over energy, so counts and shares are approximate.", "A shell's centre is the mean energy of the middle 80% of its filled states, over all its element's atoms, and its marks are the means around their 10% and 90% points. Its count includes its share of the bonds, so a formally empty shell has one too.", "Energies are from the valence-band top, and states are counted down to −17 eV. A shell may have gaps between its marks, so its centre is a mean and needn't be a level. Weight in a distant band can pull a mark far out, and the centre too.", "The shares of the highest filled and the lowest empty state are means over any states that are degenerate with them. Those within 0.3 eV can differ, since a flatter band nearby can outweigh that state.", "The rest of the states lies in shells that aren't named, such as most elements' outer s, or in no orbital, as between the atoms. Most metals' empty p shells aren't projected on, so their neighbours' counts and shares take in part of that weight.", "These states are calculated without spin–orbit coupling, which would split Hg 5d, Te 5p and Tl 6p.", "The remaining notes are on the crystal's structure and ground state.", "The gap in r²SCAN+rVV10 is typically 20 to 30% too narrow, by our tests.", "With spin–orbit coupling a gap in r²SCAN+rVV10 is usually too narrow, so it needn't be nearer the real one than the gap without."], "structure": {"cell": {"a": 8.055}, "sites": [["K", "4a", 0, 0, 0], ["Hg", "4c", 0.25, 0.25, 0.25], ["Tl", "4b", 0.5, 0.5, 0.5], ["Te", "4d", 0.75, 0.75, 0.75]], "relaxed_in": "r²SCAN+rVV10", "starting_structure": "a calculated one from the Alexandria database"}, "values": {"filled_shells": {"K 3p": {"electrons_per_atom": 6.0, "centre_eV": -14.02, "lower_mark_eV": -14.0, "upper_mark_eV": -14.0}, "Hg 5d": {"electrons_per_atom": 10.0, "centre_eV": -6.46, "lower_mark_eV": -6.7, "upper_mark_eV": -6.3}, "Tl 6s": {"electrons_per_atom": 1.9, "centre_eV": -5.04, "lower_mark_eV": -6.7, "upper_mark_eV": -1.2}, "Tl 6p": {"electrons_per_atom": 1.4, "centre_eV": null, "lower_mark_eV": null, "upper_mark_eV": -0.8}, "Te 5s": {"electrons_per_atom": 1.8, "centre_eV": -9.87, "lower_mark_eV": -10.3, "upper_mark_eV": -8.1}, "Te 5p": {"electrons_per_atom": 4.7, "centre_eV": -1.14, "lower_mark_eV": -3.2, "upper_mark_eV": -0.2}}, "shares_within_0.3_eV_of_the_valence_band_top_percent": {"Te 5p": 71, "Tl 6s": 12, "Tl 6p": 6, "Te 5s": 1, "the rest": 10}, "shares_within_0.3_eV_of_the_conduction_band_bottom_percent": {"Tl 6p": 59, "Te 5p": 9, "Te 5s": 7, "Tl 6s": 1, "the rest": 24}, "shares_of_the_highest_filled_state_percent": {"Te 5p": 80, "Tl 6s": 17, "the rest": 3}, "shares_of_the_lowest_empty_state_percent": {"Tl 6p": 71, "Te 5s": 9, "the rest": 20}}, "ground_state": {"method": "r²SCAN+rVV10", "program": "our DFT code", "energy_above_hull_meV_per_atom": 33, "magnetic_order": "none"}, "notes_on_the_results": {"notes": ["Part of Tl 6p lies far down, among the s bands, which pull its lower mark down to −8.5 eV, and can pull its centre too, which comes out at −2.69 eV, so neither is given as a value.", "The highest energy at which K 3p holds most of the states is −14.00 eV, and the next band begins 2.60 eV above that."]}, "run_times": {"this_property": ["Our DFT code, r²SCAN+rVV10 single point with density of states (4 atoms, 6×6×6 k-mesh, 12×12×12 k-mesh for the density of states): 17 s on 4 vCPUs (Intel Xeon)."]}}